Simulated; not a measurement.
{"material": "Zn0.67Mg0.33O with In on 8.33% of the cation sites and compensating vacancies on 4.17% of the cation sites, stress-free", "series": ["Zn0.67Mg0.33O with 4 X on cation sites and 2 cation vacancies, in a cell of 48 formula units, stress-free: the element X changes", "Zn0.67Mg0.33O with 2n In on cation sites and n cation vacancies, in a cell of 48 formula units, stress-free: the number n changes"], "method": "Plane-wave PAW DFT in our DFT code, with static nuclei, in a neutral periodic cell of 48 formula units, Zn26Mg16In4O48. Structures were searched with the learned potential PET-MAD, which also proposed the steps, and relaxed on r²SCAN+rVV10's forces at the k-point (¼, ¼, ¼). Values in r²SCAN, PBEsol and LDA are each relaxed again in that functional, on its own lattice, and HSE06's are single points on the r²SCAN+rVV10 structures. Energies, gaps and charges are taken on four k-points that include Γ, after a search for lower electronic states, which also tries spin in the main method, and in the others if the gap is narrow. A gap is between the last filled and the first empty level there, a defect's included. The smooth cutoff is centred at 570 eV, or 510 eV in HSE06. The cell's size and c/a are free, and it keeps its hexagonal shape. The cations are in one fixed quasi-random arrangement. Coordinations are Hoppe's effective ones, with their weighted bond lengths. The dopants' and vacancies' sites aren't searched again in the reversed state, so it can differ in energy. Uniform reversal is a climbing elastic band on which the columns of atoms along c are held in step. The atoms are otherwise free. A barrier is its top over the starting state. That top wasn't tested for a second unstable direction, so a lower way may lie beside it. The polarisation is half the charge that a reversal moves along c, by Berry phases. Those phases, and the images' and the reversed state's energies, are at (¼, ¼, ¼). The steepest slope is the field along c at which the band's own path would run downhill throughout. Nothing is relaxed in a field, so it only estimates the intrinsic coercive field. Real films switch by nuclei and moving walls, at lower fields. The free path holds no atoms, and its barrier depends on the cell's size. It was searched with PET-MAD, on which its way between the saddles rests. The other methods have only the saddle that is highest in the main one.", "known_errors": ["The checks against measurements give mean differences, for r²SCAN+rVV10 unless another method is named. Our marks were set beforehand. A value's is in brackets, and changes between compositions or stresses have to be within 50% of their size, with 80% going the right way.", "The polarisation, against the remanent one of AlScN, AlBN, AlYN, AlGdN, GaScN and ZnMgO films: 7% off on 15 values (mark 10%); the changes are 37% off; 6 of 6 go the right way. This met our marks.", "The steepest slope of a uniform reversal's energy against its polarisation, in stress-free cells, against alloy films' coercive fields: 4.0 times as large on 9 values (mark 50%). This missed our marks. In clamped AlScN it's 6 times. Films switch by nuclei and moving walls.", "That slope's relative changes, against those of coercive fields: the changes are 39% off; 12 of 14 go the right way. This met our marks.", "Barriers have no measured values. Other dopants weren't checked, nor the effects of vacancies.", "VASP's r²SCAN+rVV10 differs by 1% on 6 barriers (of 228 meV per formula unit on average).", "In undoped crystals, on 24 barriers (of 409 meV per formula unit on average), the differences from the RPA are 3% for r²SCAN+rVV10, 4% for r²SCAN, 8% for PBEsol, 4% for LDA and 2% for HSE06.", "The free path is searched twice, the second time harder, and the lower sound one is kept. ", "Our DFT code warns that the Berry phases' mesh is coarse, but 2×2×4 k-points changed 7 polarisations by 0.2% at most.", "Another quasi-random arrangement of the dopants changed 12 uniform barriers by 4% on average, and 19 meV per formula unit at most."], "doubts": ["Some of these results are doubtful; see the notes after them."], "starting_state": {"r²SCAN+rVV10": {"a_A": 3.329, "c_A": 4.929, "c_over_a": 1.481, "mean_u": 0.4153, "least_and_most_buckling_of_a_column_A": [0.01, 0.49], "volume_per_cation_site_A3": 23.66, "by_element": {"Zn": {"coordination": 3.9, "bond_A": 1.97, "bader_charge_e": 1.28}, "Mg": {"coordination": 4.1, "bond_A": 1.976, "bader_charge_e": 1.74}, "In": {"coordination": 4.3, "bond_A": 2.091, "bader_charge_e": 1.86}, "O": {"coordination": 3.8, "bond_A": 1.981, "bader_charge_e": -1.43}}}, "gap_eV": {"r²SCAN+rVV10": 1.68, "HSE06": 2.87}}, "uniform_reversal": {"by the layered hexagonal structure": {"motion": "Each buckled layer flattens, and buckles the other way.", "barrier_meV_per_formula_unit": {"r²SCAN+rVV10": 4.2, "r²SCAN": 9.9, "PBEsol": 11.3, "LDA": 7.9, "HSE06": 13.2}, "polarisation_uC_per_cm2": {"r²SCAN+rVV10": 59.6, "r²SCAN": 62.4, "PBEsol": 63.1, "LDA": 63.0}, "steepest_slope_as_a_field_there_and_back_MV_per_cm": {"r²SCAN+rVV10": [3.1, 3.5], "r²SCAN": [3.4, 2.9], "PBEsol": [3.7, 2.9], "LDA": [3.1, 3.0]}, "reversed_state's_energy_meV_per_formula_unit": {"r²SCAN+rVV10": 0.9, "r²SCAN": 0.9, "PBEsol": 0.9, "LDA": 1.1}, "r²SCAN+rVV10": {"note": "A structure on the way lies below both polar states, so they're only metastable against it.", "anions'_mean_travel_against_the_cations_A": 0.861, "effective_charge_of_an_anion_over_that_travel_e": -2.04, "images": {"charge_switched_uC_per_cm2": [0.0, 5.2, 12.2, 21.8, 31.6, 44.4, 59.4, 76.3, 90.2, 100.5, 108.1, 114.0, 119.1], "energy_meV_per_formula_unit": [0.0, 0.8, 2.8, 4.3, 3.0, -2.3, -8.1, -2.7, 2.1, 3.3, 2.8, 1.6, 0.9], "largest_force_left_eV_per_A": 0.03}}, "top": {"r²SCAN+rVV10": {"a_A": 3.401, "c_A": 4.631, "c_over_a": 1.361, "mean_u": 0.449, "least_and_most_buckling_of_a_column_A": [-0.01, 0.28], "volume_per_cation_site_A3": 23.2, "by_element": {"Zn": {"coordination": 4.0, "bond_A": 1.986, "bader_charge_e": 1.29}, "Mg": {"coordination": 4.2, "bond_A": 1.994, "bader_charge_e": 1.74}, "In": {"coordination": 4.5, "bond_A": 2.095, "bader_charge_e": 1.88}, "O": {"coordination": 3.9, "bond_A": 1.998, "bader_charge_e": -1.44}}}, "gap_eV": {"r²SCAN+rVV10": 1.82, "HSE06": 3.02}}}}, "lowest_free_path_found": {"search": "PET-MAD relaxed 10 paths, towards 1 reversed state. The one that was kept, by its r²SCAN+rVV10 top, began as the route by the layered hexagonal structure, taken as a moving front. It has 2 high summits in PET-MAD, of which r²SCAN+rVV10 refined 1.", "barrier_meV_per_formula_unit": {"r²SCAN+rVV10": 1.8, "HSE06": 6.0}, "PET-MAD": {"deepest_well_on_the_way_under_both_polar_states_meV_per_formula_unit": 16}, "r²SCAN+rVV10": {"barrier_eV_per_cell": 0.09, "barrier_over_the_lowest_uniform_one": 0.43, "columns_at_the_top": {"under a fifth of the way": 0, "on their way": 2, "over four fifths of the way": 22}}, "top": {"r²SCAN+rVV10": {"a_A": 3.36, "c_A": 4.792, "c_over_a": 1.426, "mean_u": 0.5696, "least_and_most_buckling_of_a_column_A": [-0.41, 0.03], "volume_per_cation_site_A3": 23.43, "by_element": {"Zn": {"coordination": 4.0, "bond_A": 1.976, "bader_charge_e": 1.28}, "Mg": {"coordination": 4.1, "bond_A": 1.982, "bader_charge_e": 1.74}, "In": {"coordination": 4.3, "bond_A": 2.089, "bader_charge_e": 1.86}, "O": {"coordination": 3.9, "bond_A": 1.988, "bader_charge_e": -1.43}}}, "gap_eV": {"r²SCAN+rVV10": 1.8, "HSE06": 3.03}}}, "changes": {"from": "ZnO with Mg on 33.3% of the cation sites, stress-free", "the barrier to uniform reversal by the layered hexagonal structure, in meV per formula unit": {"r²SCAN+rVV10": -47.0, "r²SCAN": -49.9, "PBEsol": -48.0, "LDA": -48.5, "HSE06": -56.8, "methods_agree_on_the_sign": "yes"}, "the barrier on the lowest free path found, in meV per formula unit": {"r²SCAN+rVV10": -49.3, "HSE06": -64.0, "methods_agree_on_the_sign": "yes among these, but there is no value in r²SCAN, PBEsol and LDA", "note": "The two paths differ in kind, as only one has its rows in step at its top."}, "the polarisation that reverses by the layered hexagonal structure, in μC/cm²": {"r²SCAN+rVV10": -22.9, "r²SCAN": -19.8, "PBEsol": -19.5, "LDA": -21.9, "methods_agree_on_the_sign": "yes"}}, "r²SCAN+rVV10_structure_at_the_top_by_the_layered_hexagonal_structure": {"cell_A": [[10.204, 0.0, 0.0], [0.0, 11.782, 0.0], [0.0, 0.0, 9.261]], "fractional_positions": {"Zn": "0.0012 0.9976 0.9958; 0.1731 0.2474 0.9926; 0.0003 0.1638 0.2362; 0.0012 0.9952 0.4894; 0.1651 0.2384 0.4860; 0.0003 0.1596 0.7485; 0.1657 0.9173 0.2455; 0.0016 0.6721 0.7480; 0.1697 0.9203 0.7444; 0.3342 0.1678 0.2520; 0.5020 0.2561 0.4747; 0.3335 0.4955 0.0216; 0.4963 0.7557 0.9958; 0.5048 0.9204 0.2411; 0.4990 0.7522 0.4929; 0.4970 0.9171 0.7462; 0.8316 0.2444 0.9979; 0.6632 0.1637 0.2406; 0.6636 0.9989 0.5030; 0.8306 0.2348 0.4835; 0.6592 0.1695 0.7433; 0.8306 0.9199 0.2469; 0.6580 0.5036 0.4721; 0.8316 0.7521 0.5075; 0.6625 0.6716 0.7443; 0.8349 0.9221 0.7424", "Mg": "0.1618 0.4112 0.2596; 0.0039 0.4948 0.9801; 0.1681 0.7522 0.9840; 0.1686 0.7528 0.5055; 0.3321 0.0034 0.9996; 0.4938 0.2513 0.0025; 0.3357 0.9966 0.4864; 0.3377 0.1634 0.7313; 0.4968 0.4174 0.7176; 0.3343 0.6744 0.2402; 0.3426 0.5024 0.4577; 0.3388 0.6666 0.7489; 0.6674 0.0031 0.9832; 0.8413 0.4124 0.2646; 0.8341 0.7557 0.9818; 0.6685 0.6775 0.2453", "In": "0.1721 0.4175 0.7090; 0.9982 0.6599 0.2446; 0.8343 0.4161 0.7066; 0.6577 0.4945 0.0066", "O": "0.9992 0.9972 0.2164; 0.1669 0.2471 0.2137; 0.9992 0.1600 0.4574; 0.1813 0.4034 0.4764; 0.0025 0.9971 0.7103; 0.1639 0.2400 0.7113; 0.0011 0.1657 0.9686; 0.1742 0.4126 0.9545; 0.0008 0.4879 0.1972; 0.1685 0.7542 0.2042; 0.9991 0.6858 0.4653; 0.1684 0.9157 0.4659; 0.0015 0.5076 0.7478; 0.1701 0.7501 0.7264; 0.0000 0.6668 0.9742; 0.1686 0.9192 0.9644; 0.3324 0.9995 0.2197; 0.4982 0.2381 0.2139; 0.3359 0.1626 0.4739; 0.5028 0.4181 0.4918; 0.3347 0.9971 0.7064; 0.4995 0.2500 0.7084; 0.3343 0.1645 0.9504; 0.4889 0.4148 0.9455; 0.3104 0.5114 0.2325; 0.5012 0.7541 0.2144; 0.3329 0.6745 0.4605; 0.5031 0.9168 0.4621; 0.3390 0.5106 0.6946; 0.5000 0.7528 0.7154; 0.3352 0.6644 0.9687; 0.4972 0.9201 0.9665; 0.6695 0.9991 0.2008; 0.8333 0.2489 0.2178; 0.6628 0.1600 0.4623; 0.8177 0.4044 0.4791; 0.6649 0.0004 0.7263; 0.8349 0.2383 0.7088; 0.6634 0.1710 0.9631; 0.8323 0.4096 0.9531; 0.6980 0.5153 0.2208; 0.8316 0.7573 0.2005; 0.6681 0.6718 0.4625; 0.8293 0.9175 0.4700; 0.6626 0.5086 0.7169; 0.8330 0.7516 0.7309; 0.6642 0.6710 0.9690; 0.8351 0.9211 0.9600"}}, "notes_on_the_results": {"doubts": ["In PET-MAD the free path passes through a structure 16 meV per formula unit below both polar states. The barrier that is given counts from the start, and the climb out of that structure is larger.", "r²SCAN+rVV10 found no saddle near the free path's top, which was only relaxed across PET-MAD's path, and wasn't relaxed in other functionals."]}, "run_times": ["one route's r²SCAN+rVV10 relaxations and elastic bands in our DFT code, with starts and steps from PET-MAD (94 atoms): 684 s on 8 vCPUs (AMD EPYC 9755).", "a search for paths with PET-MAD, and its r²SCAN+rVV10 saddles in our DFT code, 2 runs (94 atoms): 1,845 to 3,191 s each on 16 vCPUs (AMD EPYC 9755, Intel Xeon 6975P-C).", "r²SCAN+rVV10 single points in our DFT code, with a search for lower electronic states and Bader charges (94 atoms): 642 s on 8 vCPUs (AMD EPYC 9755).", "the phases, bands and saddle relaxed again in r²SCAN, in our DFT code, with steps from PET-MAD (94 atoms): 534 s on 8 vCPUs (AMD EPYC 9755).", "r²SCAN single points in our DFT code, with a search for lower electronic states (94 atoms): 135 s on 8 vCPUs (AMD EPYC 9755).", "the phases, bands and saddle relaxed again in PBEsol, in our DFT code, with steps from PET-MAD (94 atoms): 504 s on 8 vCPUs (AMD EPYC 9755).", "PBEsol single points in our DFT code, with a search for lower electronic states (94 atoms): 99 s on 8 vCPUs (AMD EPYC 9755).", "the phases, bands and saddle relaxed again in LDA, in our DFT code, with steps from PET-MAD (94 atoms): 368 s on 8 vCPUs (AMD EPYC 9755).", "LDA single points in our DFT code, with a search for lower electronic states (94 atoms): 78 s on 8 vCPUs (AMD EPYC 9755).", "HSE06 single points in our DFT code, with a search for lower electronic states (94 atoms): 41 s on one H100.", "r²SCAN+rVV10 single points in our DFT code, with a search for lower electronic states and Berry phases (94 atoms): 278 s on 8 vCPUs (AMD EPYC 9755).", "r²SCAN single points in our DFT code, with a search for lower electronic states and Berry phases (94 atoms): 260 s on 8 vCPUs (AMD EPYC 9755).", "PBEsol single points in our DFT code, with a search for lower electronic states and Berry phases (94 atoms): 188 s on 8 vCPUs (AMD EPYC 9755).", "LDA single points in our DFT code, with a search for lower electronic states and Berry phases (94 atoms): 208 s on 8 vCPUs (AMD EPYC 9755)."]}